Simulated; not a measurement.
{"formula": "Ba4Hf3TiO12", "space_group": "Amm2", "property": "electric field gradients and quadrupole couplings", "method": {"name": "r²SCAN", "program": "dft", "known_error": "In our tests on 74 crystals, 83 quadrupole couplings of various elements lay typically 10% from the measured ones, and within 25% four times in five, though small ones can be far off."}, "notes": ["The gradients are for atoms at rest. Vzz is the tensor's principal value of largest size. A coupling is the size of eQVzz/h, for the isotope's tabulated quadrupole moment Q (Stone, IAEA, INDC(NDS)-0833, 2021). A site's number counts its element's sites in the structure's order.", "Spin–orbit coupling is left out, which can move the gradients at and beside Hf. In our tests it moved some heavy elements' by next to nothing, and Bi's in Bi₂Se₃ by over half.", "The remaining notes are on the crystal's structure and ground state.", "In a wide-gap oxide of Ti, V, Nb, Ta, Mo or W, the gap in r²SCAN is typically 0 to 15% below the measured edge of absorption, by our tests."], "caution": "Some of these results are doubtful; see the notes after them.", "structure": {"cell": {"a": 16.438, "b": 5.881, "c": 5.898}, "sites": [["Ba", "4c", 0.1272, 0, 0], ["Ba", "4c", 0.3808, 0, 0.0103], ["Hf", "2a", 0, 0, 0.4995], ["Hf", "4c", 0.2543, 0, 0.501], ["Ti", "2b", 0.5, 0, 0.5349], ["O", "4c", 0.1273, 0, 0.4989], ["O", "4c", 0.3822, 0, 0.4903], ["O", "4d", 0, 0.2501, 0.2495], ["O", "4e", 0.5, 0.2382, 0.7372], ["O", "8f", 0.2539, 0.2497, 0.7497]], "relaxed_in": "r²SCAN", "starting_structure": "a guess, made by putting other elements into another crystal's structure, and relaxing or resizing it with learned potentials"}, "values": {"sites": {"Ba1": {"Vzz_1e21_V_per_m2": 0.149, "asymmetry": 0.87, "isotope": "137Ba", "quadrupole_coupling_size_MHz": 0.848, "highest_NQR_line_MHz": 0.474}, "Ba2": {"Vzz_1e21_V_per_m2": 0.74, "asymmetry": 0.25, "isotope": "137Ba", "quadrupole_coupling_size_MHz": 4.22, "highest_NQR_line_MHz": 2.13}, "Hf1": {"Vzz_1e21_V_per_m2": 2.63, "asymmetry": 0.29, "isotope": "177Hf", "quadrupole_coupling_size_MHz": 215, "highest_NQR_line_MHz": 45.6}, "Hf2": {"Vzz_1e21_V_per_m2": 4.83, "asymmetry": 0.19, "isotope": "177Hf", "quadrupole_coupling_size_MHz": 394, "highest_NQR_line_MHz": 84.1}, "Ti": {"Vzz_1e21_V_per_m2": -5.03, "asymmetry": 0.57, "Vzz_axis": "along a (towards a neighbouring O)", "isotope": "49Ti", "quadrupole_coupling_size_MHz": 30.1, "highest_NQR_line_MHz": 6.23}, "O1": {"Vzz_1e21_V_per_m2": 0.072, "asymmetry": 0.38, "isotope": "17O", "quadrupole_coupling_size_MHz": 0.045, "highest_NQR_line_MHz": 0.013}, "O2": {"Vzz_1e21_V_per_m2": 1.33, "asymmetry": 0.17, "isotope": "17O", "quadrupole_coupling_size_MHz": 0.823, "highest_NQR_line_MHz": 0.245}, "O3": {"Vzz_1e21_V_per_m2": -0.31, "asymmetry": 0.44, "isotope": "17O", "quadrupole_coupling_size_MHz": 0.194, "highest_NQR_line_MHz": 0.056}, "O4": {"Vzz_1e21_V_per_m2": 2.01, "asymmetry": 0.74, "isotope": "17O", "quadrupole_coupling_size_MHz": 1.25, "highest_NQR_line_MHz": 0.344}, "O5": {"Vzz_1e21_V_per_m2": -0.26, "asymmetry": 0.8, "isotope": "17O", "quadrupole_coupling_size_MHz": 0.16, "highest_NQR_line_MHz": 0.044}}}, "ground_state": {"method": "r²SCAN", "program": "dft", "energy_above_hull_meV_per_atom": 2, "magnetic_order": "none"}, "notes_on_the_results": {"notes": ["Where the asymmetry is near 1, Vzz's sign and axis say little."]}, "run_times": {"this_property": ["r²SCAN single point with electric field gradients (20 atoms, 196 k-points): 22 s on 16 vCPUs (AMD EPYC)."]}}